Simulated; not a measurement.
{"formula": "Zn2GaPN4", "space_group": "I-4", "property": "point defect", "of": {"defect": "Zn vacancy", "site": ["Zn", "2c", 0, 0.5, 0.25]}, "method": {"name": "r²SCAN supercell at one k-point, searched from several starting structures in PBEsol, corrected for its size, and set against HSE06's band edges", "program": "VASP 6.6.1, with our DFT code for the band edges and the permittivity, and pydefect 0.10.1 for the correction", "known_error": "This sort of defect wasn't checked systematically, but donors' levels deeper than 0.1 eV were 0.4 eV from measured ones on average, and anion vacancies' 0.6 eV, and localised holes were up to 0.8 eV too deep; formation energies were 0.5 eV off for Schottky and Frenkel pairs, nearly all in halides, and a like calculation of neutral oxygen vacancies was 0.8 eV off."}, "notes": ["At a charge of 0 or above, the vacancy's holes can bond the anions around it in many ways. So further starting structures brought those anions together, or moved one towards the empty site. The most promising new structures, if any, were also relaxed in r²SCAN, and count where it finds them clearly lower. A still lower one isn't ruled out.", "The remaining notes are on the crystal's structure and ground state.", "The gap in r²SCAN is typically 20 to 30% too narrow, by our tests."], "caution": "Some of these results are doubtful; see the notes after them.", "values": {"host_band_gap_eV": 3.88, "stable_charges": [0, -1, -2], "further_charges_may_be_stable": true, "transition_levels": [{"charges": "0/-1", "above_valence_band_eV": null, "below_conduction_band_eV": null}, {"charges": "-1/-2", "above_valence_band_eV": 1.43, "below_conduction_band_eV": 2.45, "kind": "hole localised at the defect"}], "formation_energy_with_fermi_level_at_valence_band_top_eV": {"+2": 5.51, "0": null, "-1": 5.77, "-2": 7.2}, "formation_energy_with_fermi_level_in_mid_gap_eV": 3.32, "growth_for_these_energies": {"chemical_potentials_from_elements_at_0_K_eV": {"Zn": 0.0}, "in_equilibrium_with": ["elemental Zn", "solid GaN from the Materials Project", "solid Zn₃P₂ from the Materials Project"]}, "unpaired_electrons": {"-1": 1, "-2": 0}, "capture_of_a_carrier": {"charge_before": -1, "captures": "electron", "zero_phonon_line_eV": 2.45, "relaxation_energy_eV": 0.68, "mean_phonon_energy_meV": 79, "huang_rhys_factor": 8.6, "classical_barrier_to_nonradiative_capture_eV": 1.16, "emission_peak_if_radiative_eV": 1.77, "emission_width_at_300_K_eV": 0.57}}, "structure": {"cell": {"a": 4.471, "c": 8.479}, "sites": [["Zn", "2a", 0, 0, 0], ["Zn", "2c", 0, 0.5, 0.25], ["Ga", "2b", 0, 0, 0.5], ["P", "2d", 0, 0.5, 0.75], ["N", "8g", 0.2047, 0.7216, 0.6363]], "relaxed_in": "r²SCAN", "starting_structure": "a calculated one from the Alexandria database"}, "ground_state": {"method": "r²SCAN", "program": "our DFT code", "energy_above_hull_meV_per_atom": 12, "magnetic_order": "none"}, "notes_on_the_results": {"notes": ["Charges from +2 to −2 were calculated, in a supercell of 80 atoms whose images lie 9.6 Å apart. There, at one mean-value k-point, away from Γ, VASP relaxed 20 defect structures with PBEsol, and then, with r²SCAN, the best at each charge that the defect held. A relaxation stops, often at its first step in the second functional, once it is predicted to gain under 4 meV more in the first or 8 meV in the second, and that gain is counted. One that runs out of steps may have up to 50 meV left. The size correction (after Kumagai and Oba) uses a static permittivity of 9.9 to 10.0 by axis. Of two sites it is on the one that is lowest at a charge of −2, by 0.54 eV in PBEsol. Its other charges were started only there, and on another site its levels may differ.", "Aligned by the mean electrostatic potential, HSE06's valence-band top lies 0.68 eV below r²SCAN's, and its conduction-band bottom 0.31 eV above r²SCAN's, whose gap is 2.89 eV with the supercell's settings. Unless it is said below, a deep level stays put while those edges move, so its depth changes by that edge's shift.", "The level (0/−1) isn't given: a further hole may well be held like the one before it, but this method can't show how deeply. At the level (−1/−2) the hole is localised on a single N (one with 1 Ga, 1 P and 1 Zn neighbours). Its energy is taken from the orbital that it empties, in the distorted cell with that orbital filled, since r²SCAN would spread it out, and moves with the valence-band top from r²SCAN to HSE06.", "At a charge of −2, its 4 nearest N (at first 2.05 Å away) move about 0.1 Å outwards. At a charge of +2, one N atom nearby moves 2.5 Å, into the empty site, and then has 2 N at 1.35 Å. At a charge of −1 the defect has the localised hole. 57% of its orbital is on one N, with 14% on another N nearby. The first N's bond to P, of 1.59 Å, lengthens by 0.06 Å, its bond to Ga, of 1.87 Å, lengthens by 0.06 Å, and its bond to Zn, of 1.95 Å, lengthens by 0.03 Å.", "By these energies the crystal can't form from N₂ at 1000 K and 1 bar (−1.03 eV for N), so the growth that needs the least of that gas is taken, whether or not it is the best.", "At a charge of −1 the defect can capture an electron from the conduction-band bottom, which frees 2.45 eV. The atoms then move, by 1.4 amu^½ Å in mass-weighted distance, and give 0.68 eV to phonons, so the emission peaks at 1.77 eV. Of that relaxation, 0.21 eV is the correction for the cell's size, mostly for the ions' polarisation beyond it. The motion and its forces are only those within the cell. By the forces that set off that motion, the phonons' mean energy is 79 meV, and so the Huang–Rhys factor is 8.6. That makes the band 0.55 eV wide at half its height in the cold, and 0.57 eV at 300 K. The two states' parabolas cross 1.2 eV up, which is the classical barrier to capture without light. Any error in HSE06's gap passes into these energies. Stiff modes rule the phonons' mean energy, so the Huang–Rhys factor is a lower bound. In our tests in GaN, this method's emission peaks were 0.15 to 0.9 eV too low.", "These further numbers aren't settled. States at a charge of +1 and 0 aren't counted, since this method can't put a further, loosely held hole on the same footing as the trapped first one. If they are counted, then by r²SCAN's own states, at +2, +1, 0, −1 and −2, without the trapped one, the metastable (0/−1) lies 0.06 eV above the valence-band top, and (+1/−2) lies 0.83 eV above the valence-band top. A carrier in a wide orbital is counted from its band edge there, and moves with it from r²SCAN to HSE06. The energy of so spread a hole depends on the cell. At its one k-point, the perfect crystal's highest filled level lies 0.25 eV below the valence-band top.", "With the Fermi level at the valence-band top, Ga on Zn's site and a distant vacancy of Ga together cost 2.6 eV less, so there this vacancy may turn into such a pair. The charge +1 came out stable among r²SCAN's own states, so the level that skips it may be false. Whether a charge more positive than 0 is stable isn't known, since that turns on an energy that this method can't give.", "These numbers aren't settled, and are only for information. With the Fermi level at the valence-band top, the formation energy came out at 5.63 eV or less at a charge of 0. A bound isn't a run's energy, but that of the next charge with a weakly bound carrier added.", "With the Fermi level less than 0.28 eV below the conduction-band bottom its energy is below zero, so it would form until it had pushed the Fermi level back.", "Only the nearest neighbours are listed, so longer bonds may be left out. HSE06 often makes so wide a gap too narrow, by a few tenths of an eV or, in the widest, by over 2 eV, so levels may lie further from one edge or both than is given, and one just inside the true gap may be missed. The edges' error also passes into the formation energies of charged states, and of those with a shallow or localised carrier.", "The remaining notes are on the crystal's structure and ground state.", "The crystal lies 12 meV per atom above another structure of this formula, one from our own calculations in space group Pc."]}, "run_times": {"this_property": ["Our DFT code, r²SCAN single point (8 atoms, 5×5×5 k-mesh): 6 s on 4 vCPUs (AMD EPYC).", "Our DFT code, HSE06 single point with band energies (8 atoms, 5×5×5 k-mesh, bands at 3 k-points): 32 s on 16 vCPUs (AMD EPYC).", "Our DFT code, r²SCAN single point with band energies (8 atoms, 245 k-points, bands at 4 k-points): 9 s on 4 vCPUs (AMD EPYC).", "Our DFT code, r²SCAN DFPT Γ-point phonons, permittivity and Born charges with their ground state (8 atoms, 5×5×5 k-mesh, further k-points of its own for the field's response): 9 s on 16 vCPUs (AMD EPYC).", "pydefect, finite-size charge corrections, 24 runs: 2 to 6 s each on 4 vCPUs (AMD EPYC), summing to 66 s.", "Its runs, timed or not, include those on the perfect crystal, and any on an element, but not those behind its hull of competing phases."]}}